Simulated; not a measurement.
{"series": "Guests between the atoms in BAs (F-43m)", "what_changes": "the guest", "about": "These values are gathered from the members' own records, and the series may have further members that aren't given here. A pair of members is compared in the methods that have both. The methods disagree on it if two put it in opposite orders, each by more than any stated margin, and it's otherwise too close to tell if one is within that margin. Signs are counted likewise. A percentage is null where the mean size is within the margin. Agreement between methods doesn't show that they're right.", "quantities": [{"quantity": "the donor level, at which it stops being positive, in eV below the conduction-band bottom", "methods_and_checks": ["Each member is one guest atom in a supercell at one k-point, corrected for the cell's size, and usually by a larger cell in r²SCAN, which in narrow gaps has four. With VASP its structures were searched for in PBEsol and relaxed in r²SCAN, with rVV10 where that is named. The hybrids HSE06 and DD-RSH-CAM, in our DFT code, start mainly from those and from each other's, and r²SCAN's levels are set against HSE06's band edges, so the three aren't independent. Spin–orbit coupling is left out. Where an element has several sites, members may be on different ones. A value that isn't settled is left out, and the members' own records have further doubts. On 104 measured levels r²SCAN was 14% of the gap off on average, which passed our mark. It missed on 3d metals on a site and in Ge. On 105 measured levels HSE06 was 13% of the gap off on average, which passed our mark. It missed on 3d metals on a site, on interstitials and in Ge. On 98 measured levels DD-RSH-CAM was 16% of the gap off on average, which passed our mark. It missed on 3d metals on a site, on interstitials, in Ge, on single acceptors, on interstitial hydrogen and on 3d metals. The tests of the method as it's run here weren't blind: the calculation, and our rules for which values count, were refined after results on those cases had been seen, though nothing was fitted to them. In earlier blind tests against measurement, all three passed our mark on hydrogen and missed it on single donors, and r²SCAN passed it on 3d metals and missed it on single acceptors. A level in the gap is never negative, so the tally of signs says nothing here."], "members": [{"member": "H", "r²SCAN": 1.16, "HSE06": 1.13, "DD-RSH-CAM": 1.07}, {"member": "Li", "note": "A hydrogen-like model gives it in each method.", "r²SCAN": 0.05, "HSE06": 0.05, "DD-RSH-CAM": 0.05}, {"member": "C", "r²SCAN": 1.06, "HSE06": 1.04, "DD-RSH-CAM": 1.02}, {"member": "N", "r²SCAN": 1.19, "HSE06": 1.17, "DD-RSH-CAM": 1.19}, {"member": "O", "note": "None is counted, though there may be one, in each method."}, {"member": "F", "r²SCAN": 1.03, "HSE06": 1.06, "DD-RSH-CAM": 1.04}, {"member": "Na", "note": "A hydrogen-like model gives it in each method.", "r²SCAN": 0.05, "HSE06": 0.05, "DD-RSH-CAM": 0.05}, {"member": "Mg", "note": "A spread carrier makes it less sure in HSE06. It isn't settled in r²SCAN and DD-RSH-CAM.", "HSE06": 0.01}, {"member": "Al", "note": "It is (+1/−1) in each method. It was also given starting structures that our other runs suggested, which other members may have lacked. At a charge of −1 it has taken one B's site in r²SCAN, so the atom without a site is the host's.", "r²SCAN": 0.76, "HSE06": 0.8, "DD-RSH-CAM": 0.64}, {"member": "Si", "note": "It was also given starting structures that our other runs suggested, which other members may have lacked. At a charge of +1 it has taken one B's site in r²SCAN, so the atom without a site is the host's.", "r²SCAN": 1.34, "HSE06": 1.44, "DD-RSH-CAM": 1.38}, {"member": "P", "note": "It is (+1/−1) in each method. It was also given starting structures that our other runs suggested, which other members may have lacked.", "r²SCAN": 0.64, "HSE06": 0.73, "DD-RSH-CAM": 0.72}, {"member": "Cl", "note": "It isn't settled in r²SCAN.", "HSE06": 0.81, "DD-RSH-CAM": 0.76}, {"member": "Ar", "note": "Its charges are probably the host's.", "r²SCAN": 1.11, "HSE06": 1.15, "DD-RSH-CAM": 1.14}, {"member": "K", "note": "None is counted, though there may be one, in each method."}, {"member": "Ti", "r²SCAN": 0.58, "HSE06": 0.53, "DD-RSH-CAM": 0.5}, {"member": "Cr", "r²SCAN": 1.1, "HSE06": 0.66, "DD-RSH-CAM": 0.28}, {"member": "Mn", "r²SCAN": 1.0, "HSE06": 0.8, "DD-RSH-CAM": 0.49}, {"member": "Fe", "r²SCAN": 1.39, "HSE06": 1.16, "DD-RSH-CAM": 0.6}, {"member": "Co", "note": "It isn't settled in DD-RSH-CAM.", "r²SCAN": 0.86, "HSE06": 0.62}, {"member": "Ni", "note": "None is counted, though there may be one, in r²SCAN.", "HSE06": 1.54, "DD-RSH-CAM": 0.55}, {"member": "Cu", "note": "A hydrogen-like model gives it in each method.", "r²SCAN": 0.05, "HSE06": 0.05, "DD-RSH-CAM": 0.05}, {"member": "Zn", "note": "It is (+2/0) in r²SCAN and HSE06. It isn't settled in DD-RSH-CAM. It was also given starting structures that our other runs suggested, which other members may have lacked. At a charge of 0 and −2 it has taken one B's site in r²SCAN, so the atom without a site is the host's.", "r²SCAN": 0.8, "HSE06": 0.7}, {"member": "Mo", "r²SCAN": 1.26, "HSE06": 1.29, "DD-RSH-CAM": 1.27}, {"member": "Ru", "r²SCAN": 1.32, "HSE06": 1.4, "DD-RSH-CAM": 1.44}, {"member": "Pd", "note": "None is counted, though there may be one, in each method."}, {"member": "Ag", "note": "A hydrogen-like model gives it in each method.", "r²SCAN": 0.05, "HSE06": 0.05, "DD-RSH-CAM": 0.05}, {"member": "Ta", "r²SCAN": 0.82, "HSE06": 0.83, "DD-RSH-CAM": 0.83}, {"member": "W", "r²SCAN": 1.13, "HSE06": 1.16, "DD-RSH-CAM": 1.14}, {"member": "Pt", "r²SCAN": 1.48, "HSE06": 1.59, "DD-RSH-CAM": 1.53}, {"member": "Au", "note": "It is (+1/−1) in HSE06 and DD-RSH-CAM. It was also given starting structures that our other runs suggested, which other members may have lacked. At a charge of 0 and −1 it has taken one B's site in r²SCAN, so the atom without a site is the host's.", "r²SCAN": 1.08, "HSE06": 0.98, "DD-RSH-CAM": 0.84}], "agreement": {"margin": 0.05, "all methods": {"on_each_member's_sign": {"agree": 22, "disagree": 0, "too_close_to_tell": 4}, "on_each_pair's_order": {"agree": 238, "disagree": 39, "too_close_to_tell": 44}}, "r²SCAN against HSE06": {"on_each_member's_sign": {"agree": 20, "disagree": 0, "too_close_to_tell": 4}, "on_each_pair's_order": {"agree": 228, "disagree": 10, "too_close_to_tell": 38}, "mean_difference": 0.0363, "mean_absolute_difference_as_percent_of_the_mean_size": 9.7, "mean_absolute_difference_in_changes_between_members_as_percent_of_their_mean_size": 25.6}, "DD-RSH-CAM against HSE06": {"on_each_member's_sign": {"agree": 20, "disagree": 0, "too_close_to_tell": 4}, "on_each_pair's_order": {"agree": 220, "disagree": 23, "too_close_to_tell": 33}, "mean_difference": -0.118, "mean_absolute_difference_as_percent_of_the_mean_size": 13.8, "mean_absolute_difference_in_changes_between_members_as_percent_of_their_mean_size": 36.9}}}, {"quantity": "the acceptor level, at which it turns negative, in eV above the valence-band top", "methods_and_checks": ["Each member is one guest atom in a supercell at one k-point, corrected for the cell's size, and usually by a larger cell in r²SCAN, which in narrow gaps has four. With VASP its structures were searched for in PBEsol and relaxed in r²SCAN, with rVV10 where that is named. The hybrids HSE06 and DD-RSH-CAM, in our DFT code, start mainly from those and from each other's, and r²SCAN's levels are set against HSE06's band edges, so the three aren't independent. Spin–orbit coupling is left out. Where an element has several sites, members may be on different ones. A value that isn't settled is left out, and the members' own records have further doubts. On 104 measured levels r²SCAN was 14% of the gap off on average, which passed our mark. It missed on 3d metals on a site and in Ge. On 105 measured levels HSE06 was 13% of the gap off on average, which passed our mark. It missed on 3d metals on a site, on interstitials and in Ge. On 98 measured levels DD-RSH-CAM was 16% of the gap off on average, which passed our mark. It missed on 3d metals on a site, on interstitials, in Ge, on single acceptors, on interstitial hydrogen and on 3d metals. The tests of the method as it's run here weren't blind: the calculation, and our rules for which values count, were refined after results on those cases had been seen, though nothing was fitted to them. In earlier blind tests against measurement, all three passed our mark on hydrogen and missed it on single donors, and r²SCAN passed it on 3d metals and missed it on single acceptors. A level in the gap is never negative, so the tally of signs says nothing here."], "members": [{"member": "H", "r²SCAN": 1.06, "HSE06": 0.97, "DD-RSH-CAM": 0.97}, {"member": "Li", "note": "None was found in each method."}, {"member": "C", "r²SCAN": 1.08, "HSE06": 1.03, "DD-RSH-CAM": 1.01}, {"member": "N", "r²SCAN": 1.0, "HSE06": 0.97, "DD-RSH-CAM": 1.04}, {"member": "O", "note": "None is counted, though there may be one, in each method."}, {"member": "F", "r²SCAN": 1.03, "HSE06": 1.06, "DD-RSH-CAM": 1.07}, {"member": "Na", "note": "None was found in each method."}, {"member": "Mg", "note": "None is counted, though there may be one, in r²SCAN and HSE06. It isn't settled in DD-RSH-CAM."}, {"member": "Al", "note": "It is (+1/−1) in each method. It was also given starting structures that our other runs suggested, which other members may have lacked. At a charge of −1 it has taken one B's site in r²SCAN, so the atom without a site is the host's.", "r²SCAN": 1.06, "HSE06": 1.03, "DD-RSH-CAM": 1.15}, {"member": "Si", "note": "None was found in each method. It was also given starting structures that our other runs suggested, which other members may have lacked. At a charge of +1 it has taken one B's site in r²SCAN, so the atom without a site is the host's."}, {"member": "P", "note": "It is (+1/−1) in each method. It was also given starting structures that our other runs suggested, which other members may have lacked.", "r²SCAN": 1.19, "HSE06": 1.1, "DD-RSH-CAM": 1.07}, {"member": "Cl", "note": "It isn't settled in r²SCAN.", "HSE06": 1.29, "DD-RSH-CAM": 1.28}, {"member": "Ar", "note": "None was found in each method. Its charges are probably the host's."}, {"member": "K", "note": "None is counted, though there may be one, in each method."}, {"member": "Ti", "r²SCAN": 1.62, "HSE06": 1.67, "DD-RSH-CAM": 1.61}, {"member": "Cr", "note": "None was found in each method."}, {"member": "Mn", "note": "None was found in DD-RSH-CAM.", "r²SCAN": 1.51, "HSE06": 1.79}, {"member": "Fe", "note": "None was found in each method."}, {"member": "Co", "note": "None was found in HSE06. None is counted, though there may be one, in DD-RSH-CAM.", "r²SCAN": 1.58}, {"member": "Ni", "note": "None is counted, though there may be one, in each method."}, {"member": "Cu", "note": "None was found in each method."}, {"member": "Zn", "note": "None is counted, though there may be one, in r²SCAN. It isn't settled in HSE06 and DD-RSH-CAM. It was also given starting structures that our other runs suggested, which other members may have lacked. At a charge of 0 and −2 it has taken one B's site in r²SCAN, so the atom without a site is the host's."}, {"member": "Mo", "note": "None was found in each method."}, {"member": "Ru", "r²SCAN": 1.68, "HSE06": 1.69, "DD-RSH-CAM": 1.73}, {"member": "Pd", "note": "None is counted, though there may be one, in each method."}, {"member": "Ag", "note": "None was found in each method."}, {"member": "Ta", "r²SCAN": 1.52, "HSE06": 1.54, "DD-RSH-CAM": 1.5}, {"member": "W", "note": "None was found in each method."}, {"member": "Pt", "note": "None is counted, though there may be one, in each method."}, {"member": "Au", "note": "It is (+1/−1) in HSE06 and DD-RSH-CAM. It was also given starting structures that our other runs suggested, which other members may have lacked. At a charge of 0 and −1 it has taken one B's site in r²SCAN, so the atom without a site is the host's.", "r²SCAN": 0.94, "HSE06": 0.85, "DD-RSH-CAM": 0.95}], "agreement": {"margin": 0.05, "all methods": {"on_each_member's_sign": {"agree": 12, "disagree": 0}, "on_each_pair's_order": {"agree": 48, "disagree": 4, "too_close_to_tell": 13}}, "HSE06 against r²SCAN": {"on_each_member's_sign": {"agree": 11, "disagree": 0}, "on_each_pair's_order": {"agree": 42, "disagree": 2, "too_close_to_tell": 11}, "mean_difference": 0.000909, "mean_absolute_difference_as_percent_of_the_mean_size": 5.6, "mean_absolute_difference_in_changes_between_members_as_percent_of_their_mean_size": 34.0}, "DD-RSH-CAM against r²SCAN": {"on_each_member's_sign": {"agree": 10, "disagree": 0}, "on_each_pair's_order": {"agree": 32, "disagree": 2, "too_close_to_tell": 11}, "mean_difference": -0.008, "mean_absolute_difference_as_percent_of_the_mean_size": 4.4, "mean_absolute_difference_in_changes_between_members_as_percent_of_their_mean_size": 26.1}}}, {"quantity": "formation energy from the elements at 0 K, with the Fermi level in mid-gap, in eV", "methods_and_checks": ["The guest comes from its element at 0 K, and any atom that it replaces returns to its own, so no compound limits their chemical potentials. The Fermi level is in the middle of HSE06's gap, and each method has its own lowest charge there. The elements have r²SCAN's structures and magnetic orders in each method, but for weak moments and moves worth under 0.05 eV, and any change that r²SCAN found in a larger supercell is added in each. Unless it's noted otherwise, the r²SCAN and rev-vdW-DF2 values are VASP's, shifted by our DFT code's difference from it on single points in r²SCAN. The HSE06 value comes from the same code and supercells as its levels, with no dispersion forces. The rev-vdW-DF2 value comes from single points in VASP on r²SCAN's structures and spins, at each charge within 0.5 eV of the lowest in r²SCAN. HSE06's and rev-vdW-DF2's formation energies haven't been checked against measurements."], "members": [{"member": "H", "note": "The charge in mid-gap is 0 in r²SCAN, 0 in HSE06, −1 in rev-vdW-DF2.", "r²SCAN": 2.36, "HSE06": 2.43, "rev-vdW-DF2": 2.26}, {"member": "Li", "r²SCAN": 1.0, "HSE06": 1.0, "rev-vdW-DF2": 1.05}, {"member": "C", "r²SCAN": 5.59, "HSE06": 5.76, "rev-vdW-DF2": 5.48}, {"member": "N", "r²SCAN": 3.6, "HSE06": 3.76, "rev-vdW-DF2": 3.36}, {"member": "O", "r²SCAN": -0.18, "HSE06": -0.06, "rev-vdW-DF2": -0.27}, {"member": "F", "note": "The charge in mid-gap is 0 in r²SCAN, 0 in HSE06, −1 in rev-vdW-DF2.", "r²SCAN": 0.93, "HSE06": 1.08, "rev-vdW-DF2": 0.86}, {"member": "Na", "r²SCAN": 4.0, "HSE06": 4.16, "rev-vdW-DF2": 4.14}, {"member": "Mg", "r²SCAN": 4.53, "HSE06": 4.6, "rev-vdW-DF2": 4.61}, {"member": "Al", "note": "The charge in mid-gap is +2 in r²SCAN, +2 in HSE06, +1 in rev-vdW-DF2. It was also given starting structures that our other runs suggested, which other members may have lacked. At a charge of −1 it has taken one B's site in r²SCAN, so the atom without a site is the host's.", "r²SCAN": 6.61, "HSE06": 6.65, "rev-vdW-DF2": 6.31}, {"member": "Si", "note": "It was also given starting structures that our other runs suggested, which other members may have lacked. At a charge of +1 it has taken one B's site in r²SCAN, so the atom without a site is the host's.", "r²SCAN": 6.36, "HSE06": 6.3, "rev-vdW-DF2": 6.19}, {"member": "P", "note": "It was also given starting structures that our other runs suggested, which other members may have lacked.", "r²SCAN": 6.42, "HSE06": 6.42, "rev-vdW-DF2": 6.22}, {"member": "Cl", "note": "The charge in mid-gap is +1 in r²SCAN, +1 in HSE06, 0 in rev-vdW-DF2.", "r²SCAN": 6.45, "HSE06": 6.48, "rev-vdW-DF2": 5.95}, {"member": "Ar", "note": "Its charges are probably the host's.", "r²SCAN": 11.29, "HSE06": 11.3, "rev-vdW-DF2": 10.62}, {"member": "K", "r²SCAN": 9.29, "HSE06": 9.38, "rev-vdW-DF2": 8.83}, {"member": "Ti", "note": "HSE06's value rests on elemental Ti, and a hybrid is poorly suited to a metal with partly filled d bands.", "r²SCAN": 3.69, "HSE06": 3.52, "rev-vdW-DF2": 3.75}, {"member": "Cr", "note": "The charge in mid-gap is 0 in r²SCAN, +1 in HSE06, 0 in rev-vdW-DF2. HSE06's value rests on elemental Cr, and a hybrid is poorly suited to a magnetic metal.", "r²SCAN": 4.11, "HSE06": 4.09, "rev-vdW-DF2": 3.75}, {"member": "Mn", "note": "The charge in mid-gap is 0 in r²SCAN, +1 in HSE06, 0 in rev-vdW-DF2. HSE06's value rests on elemental Mn, and a hybrid is poorly suited to a magnetic metal.", "r²SCAN": 3.57, "HSE06": 3.54, "rev-vdW-DF2": 3.47}, {"member": "Fe", "note": "HSE06's value rests on elemental Fe, and a hybrid is poorly suited to a magnetic metal.", "r²SCAN": 3.25, "HSE06": 3.22, "rev-vdW-DF2": 3.11}, {"member": "Co", "note": "The charge in mid-gap is +1 in r²SCAN, +1 in HSE06, 0 in rev-vdW-DF2. HSE06's value rests on elemental Co, and a hybrid is poorly suited to a magnetic metal.", "r²SCAN": 3.21, "HSE06": 2.7, "rev-vdW-DF2": 3.15}, {"member": "Ni", "note": "HSE06's value rests on elemental Ni, and a hybrid is poorly suited to a magnetic metal.", "r²SCAN": 2.67, "HSE06": 2.4, "rev-vdW-DF2": 2.58}, {"member": "Cu", "r²SCAN": 3.6, "HSE06": 3.44, "rev-vdW-DF2": 3.62}, {"member": "Zn", "note": "It was also given starting structures that our other runs suggested, which other members may have lacked. At a charge of 0 and −2 it has taken one B's site in r²SCAN, so the atom without a site is the host's.", "r²SCAN": 5.64, "rev-vdW-DF2": 5.72}, {"member": "Mo", "note": "HSE06's value rests on elemental Mo, and a hybrid is poorly suited to a metal with partly filled d bands.", "r²SCAN": 5.34, "HSE06": 5.17, "rev-vdW-DF2": 5.21}, {"member": "Ru", "note": "HSE06's value rests on elemental Ru, and a hybrid is poorly suited to a metal with partly filled d bands.", "r²SCAN": 4.99, "HSE06": 4.56, "rev-vdW-DF2": 5.11}, {"member": "Pd", "note": "HSE06's value rests on elemental Pd, and a hybrid is poorly suited to a metal with partly filled d bands.", "r²SCAN": 4.51, "HSE06": 4.06, "rev-vdW-DF2": 4.41}, {"member": "Ag", "r²SCAN": 6.5, "HSE06": 6.4, "rev-vdW-DF2": 6.36}, {"member": "Ta", "note": "HSE06's value rests on elemental Ta, and a hybrid is poorly suited to a metal with partly filled d bands.", "r²SCAN": 6.05, "HSE06": 6.04, "rev-vdW-DF2": 5.98}, {"member": "W", "note": "HSE06's value rests on elemental W, and a hybrid is poorly suited to a metal with partly filled d bands.", "r²SCAN": 6.42, "HSE06": 6.4, "rev-vdW-DF2": 6.31}, {"member": "Pt", "note": "HSE06's value rests on elemental Pt, and a hybrid is poorly suited to a metal with partly filled d bands.", "r²SCAN": 5.47, "HSE06": 5.13, "rev-vdW-DF2": 5.48}, {"member": "Au", "note": "The charge in mid-gap is 0 in r²SCAN, −1 in HSE06, −1 in rev-vdW-DF2. It was also given starting structures that our other runs suggested, which other members may have lacked. At a charge of 0 and −1 it has taken one B's site in r²SCAN, so the atom without a site is the host's.", "r²SCAN": 7.29, "HSE06": 7.26, "rev-vdW-DF2": 7.18}], "agreement": {"margin": 0.1, "all methods": {"on_each_member's_sign": {"agree": 29, "disagree": 0, "too_close_to_tell": 1}, "on_each_pair's_order": {"agree": 402, "disagree": 5, "too_close_to_tell": 28}}, "rev-vdW-DF2 against r²SCAN": {"on_each_member's_sign": {"agree": 30, "disagree": 0}, "on_each_pair's_order": {"agree": 409, "disagree": 1, "too_close_to_tell": 25}, "mean_difference": -0.125, "mean_absolute_difference_as_percent_of_the_mean_size": 3.4, "mean_absolute_difference_in_changes_between_members_as_percent_of_their_mean_size": 7.5}, "HSE06 against r²SCAN": {"on_each_member's_sign": {"agree": 28, "disagree": 0, "too_close_to_tell": 1}, "on_each_pair's_order": {"agree": 381, "disagree": 0, "too_close_to_tell": 25}, "mean_difference": -0.0597, "mean_absolute_difference_as_percent_of_the_mean_size": 2.8, "mean_absolute_difference_in_changes_between_members_as_percent_of_their_mean_size": 7.5}}}, {"quantity": "its charge with the Fermi level in mid-gap", "methods_and_checks": ["Each member is one guest atom in a supercell at one k-point, corrected for the cell's size, and usually by a larger cell in r²SCAN, which in narrow gaps has four. With VASP its structures were searched for in PBEsol and relaxed in r²SCAN, with rVV10 where that is named. The hybrids HSE06 and DD-RSH-CAM, in our DFT code, start mainly from those and from each other's, and r²SCAN's levels are set against HSE06's band edges, so the three aren't independent. Spin–orbit coupling is left out. Where an element has several sites, members may be on different ones. A value that isn't settled is left out, and the members' own records have further doubts. On 104 measured levels r²SCAN was 14% of the gap off on average, which passed our mark. It missed on 3d metals on a site and in Ge. On 105 measured levels HSE06 was 13% of the gap off on average, which passed our mark. It missed on 3d metals on a site, on interstitials and in Ge. On 98 measured levels DD-RSH-CAM was 16% of the gap off on average, which passed our mark. It missed on 3d metals on a site, on interstitials, in Ge, on single acceptors, on interstitial hydrogen and on 3d metals. The tests of the method as it's run here weren't blind: the calculation, and our rules for which values count, were refined after results on those cases had been seen, though nothing was fitted to them. In earlier blind tests against measurement, all three passed our mark on hydrogen and missed it on single donors, and r²SCAN passed it on 3d metals and missed it on single acceptors. In the tallies, a charge of 0 or two equal charges count as too close to tell."], "members": [{"member": "H", "r²SCAN": 0.0, "HSE06": 0.0, "DD-RSH-CAM": 0.0}, {"member": "Li", "r²SCAN": 1.0, "HSE06": 1.0, "DD-RSH-CAM": 1.0}, {"member": "C", "r²SCAN": 0.0, "HSE06": 0.0, "DD-RSH-CAM": 0.0}, {"member": "N", "r²SCAN": 0.0, "HSE06": 0.0, "DD-RSH-CAM": 0.0}, {"member": "O", "r²SCAN": 0.0, "HSE06": 0.0, "DD-RSH-CAM": 0.0}, {"member": "F", "r²SCAN": 0.0, "HSE06": 0.0, "DD-RSH-CAM": 0.0}, {"member": "Na", "r²SCAN": 1.0, "HSE06": 1.0, "DD-RSH-CAM": 1.0}, {"member": "Mg", "r²SCAN": 2.0, "HSE06": 2.0}, {"member": "Al", "note": "It was also given starting structures that our other runs suggested, which other members may have lacked. At a charge of −1 it has taken one B's site in r²SCAN, so the atom without a site is the host's.", "r²SCAN": 2.0, "HSE06": 2.0, "DD-RSH-CAM": 1.0}, {"member": "Si", "note": "It was also given starting structures that our other runs suggested, which other members may have lacked. At a charge of +1 it has taken one B's site in r²SCAN, so the atom without a site is the host's.", "r²SCAN": 0.0, "HSE06": 0.0, "DD-RSH-CAM": 0.0}, {"member": "P", "note": "It was also given starting structures that our other runs suggested, which other members may have lacked.", "r²SCAN": 1.0, "HSE06": 1.0, "DD-RSH-CAM": 1.0}, {"member": "Cl", "r²SCAN": 1.0, "HSE06": 1.0, "DD-RSH-CAM": 1.0}, {"member": "Ar", "note": "Its charges are probably the host's.", "r²SCAN": 0.0, "HSE06": 0.0, "DD-RSH-CAM": 0.0}, {"member": "K", "r²SCAN": 1.0, "HSE06": 1.0, "DD-RSH-CAM": 1.0}, {"member": "Ti", "r²SCAN": 1.0, "HSE06": 1.0, "DD-RSH-CAM": 1.0}, {"member": "Cr", "r²SCAN": 0.0, "HSE06": 1.0, "DD-RSH-CAM": 1.0}, {"member": "Mn", "r²SCAN": 0.0, "HSE06": 1.0, "DD-RSH-CAM": 1.0}, {"member": "Fe", "r²SCAN": 0.0, "HSE06": 0.0, "DD-RSH-CAM": 1.0}, {"member": "Co", "r²SCAN": 1.0, "HSE06": 1.0}, {"member": "Ni", "r²SCAN": 0.0, "HSE06": 0.0, "DD-RSH-CAM": 1.0}, {"member": "Cu", "r²SCAN": 1.0, "HSE06": 1.0, "DD-RSH-CAM": 1.0}, {"member": "Zn", "note": "It was also given starting structures that our other runs suggested, which other members may have lacked. At a charge of 0 and −2 it has taken one B's site in r²SCAN, so the atom without a site is the host's.", "r²SCAN": 2.0}, {"member": "Mo", "r²SCAN": 0.0, "HSE06": 0.0, "DD-RSH-CAM": 0.0}, {"member": "Ru", "r²SCAN": 0.0, "HSE06": 0.0, "DD-RSH-CAM": 0.0}, {"member": "Pd", "r²SCAN": 0.0, "HSE06": 0.0, "DD-RSH-CAM": 0.0}, {"member": "Ag", "r²SCAN": 1.0, "HSE06": 1.0, "DD-RSH-CAM": 1.0}, {"member": "Ta", "r²SCAN": 1.0, "HSE06": 1.0, "DD-RSH-CAM": 1.0}, {"member": "W", "r²SCAN": 0.0, "HSE06": 0.0, "DD-RSH-CAM": 0.0}, {"member": "Pt", "r²SCAN": 0.0, "HSE06": 0.0, "DD-RSH-CAM": 0.0}, {"member": "Au", "note": "It was also given starting structures that our other runs suggested, which other members may have lacked. At a charge of 0 and −1 it has taken one B's site in r²SCAN, so the atom without a site is the host's.", "r²SCAN": 0.0, "HSE06": -1.0, "DD-RSH-CAM": 1.0}], "agreement": {"all methods": {"on_each_member's_sign": {"agree": 12, "disagree": 1, "too_close_to_tell": 16}, "on_each_pair's_order": {"agree": 163, "disagree": 12, "too_close_to_tell": 231}}, "HSE06 against r²SCAN": {"on_each_member's_sign": {"agree": 12, "disagree": 0, "too_close_to_tell": 17}, "on_each_pair's_order": {"agree": 204, "disagree": 0, "too_close_to_tell": 202}, "mean_difference": 0.0345, "mean_absolute_difference_as_percent_of_the_mean_size": 21.4, "mean_absolute_difference_in_changes_between_members_as_percent_of_their_mean_size": 31.8}, "DD-RSH-CAM against r²SCAN": {"on_each_member's_sign": {"agree": 10, "disagree": 0, "too_close_to_tell": 17}, "on_each_pair's_order": {"agree": 120, "disagree": 0, "too_close_to_tell": 231}, "mean_difference": 0.148, "mean_absolute_difference_as_percent_of_the_mean_size": 54.5, "mean_absolute_difference_in_changes_between_members_as_percent_of_their_mean_size": 69.4}}}, {"quantity": "the distance from the guest to its nearest atom at that charge, in Å", "methods_and_checks": ["It is VASP's, in the first supercell, after a search in PBEsol, and wasn't checked against measurement. Each functional relaxes from the last one's structure, and stops once it's predicted to gain under 8 meV more (16 in r²SCAN, after its first step), so distances may be a few hundredths of an Å off its own minimum, or still the last one's."], "members": [{"member": "H", "r²SCAN": 1.22}, {"member": "Li", "r²SCAN": 2.1}, {"member": "C", "r²SCAN": 1.52}, {"member": "N", "r²SCAN": 1.46}, {"member": "O", "r²SCAN": 1.37}, {"member": "F", "r²SCAN": 1.43}, {"member": "Na", "r²SCAN": 2.18}, {"member": "Mg", "r²SCAN": 2.16}, {"member": "Al", "note": "It was also given starting structures that our other runs suggested, which other members may have lacked. At a charge of −1 it has taken one B's site in r²SCAN, so the atom without a site is the host's.", "r²SCAN": 2.12}, {"member": "Si", "note": "It was also given starting structures that our other runs suggested, which other members may have lacked. At a charge of +1 it has taken one B's site in r²SCAN, so the atom without a site is the host's.", "r²SCAN": 2.04}, {"member": "P", "note": "It was also given starting structures that our other runs suggested, which other members may have lacked.", "r²SCAN": 1.83}, {"member": "Cl", "r²SCAN": 1.72}, {"member": "Ar", "note": "Its charges are probably the host's.", "r²SCAN": 1.84}, {"member": "K", "r²SCAN": 2.24}, {"member": "Ti", "r²SCAN": 2.14}, {"member": "Cr", "r²SCAN": 2.06}, {"member": "Mn", "r²SCAN": 2.06}, {"member": "Fe", "r²SCAN": 2.08}, {"member": "Co", "r²SCAN": 2.11}, {"member": "Ni", "r²SCAN": 2.08}, {"member": "Cu", "r²SCAN": 2.11}, {"member": "Zn", "note": "It was also given starting structures that our other runs suggested, which other members may have lacked. At a charge of 0 and −2 it has taken one B's site in r²SCAN, so the atom without a site is the host's.", "r²SCAN": 2.13}, {"member": "Mo", "r²SCAN": 2.1}, {"member": "Ru", "r²SCAN": 2.15}, {"member": "Pd", "r²SCAN": 2.14}, {"member": "Ag", "r²SCAN": 2.18}, {"member": "Ta", "r²SCAN": 2.12}, {"member": "W", "r²SCAN": 2.09}, {"member": "Pt", "r²SCAN": 2.05}, {"member": "Au", "note": "It was also given starting structures that our other runs suggested, which other members may have lacked. At a charge of 0 and −1 it has taken one B's site in r²SCAN, so the atom without a site is the host's."}]}]}